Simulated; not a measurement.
{"formula": "AuPuI6", "space_group": "P-1", "property": "Bader charges", "method": {"name": "r²SCAN+rVV10, with Bader's analysis of the density", "program": "our DFT code", "known_error": "In our tests on over 100 crystals, our DFT code's and VASP's mean charges of an element differed by 0.01 e in the median, and by about 0.3 e at most, in perchlorates, where our DFT code's match a calculation with all the electrons."}, "notes": ["Sites are numbered by element in the order of the structure's list, and are given only where an element's atoms differ by 0.05 e or more.", "A Bader charge is not an oxidation state: in a salt it's usually smaller, and in an alloy it also counts how the atoms share the space.", "Our own script averages the atoms' charges, and gives any maximum of the density on a bond between two like atoms of a non-metal or metalloid to those atoms.", "The values leave out spin–orbit coupling.", "The remaining notes are on the crystal's structure and ground state.", "A partly filled 5f shell has several states in r²SCAN, and a calculation can end in one that is up to 0.1 eV per atom above the lowest, with another gap and another ranking of the magnetic orders.", "r²SCAN puts the filled 5f levels of plutonium too high and the empty ones too low, so the real gap may be much wider than r²SCAN's, as it was by 1.5 to 2 eV in our tests of three dioxides.", "The ground state's band edges weren't searched for again with spin–orbit coupling, so its gap with that may be too wide. The ground state's two gaps alone don't show whether spin–orbit coupling has inverted the bands.", "With spin–orbit coupling a gap in r²SCAN+rVV10 is usually too narrow, unless the bands are inverted, so it needn't be nearer the real one than the gap without.", "r²SCAN+rVV10 can choose the wrong magnetic order, or give one to a crystal that really has none."], "caution": "The crystal's structure or ground state is in some doubt; see the notes after the results.", "values": {"mean_charges_e": {"Au": 0.13, "Pu": 1.77, "I": -0.32}, "charges_of_unlike_sites_e": {"I1": -0.2, "I2": -0.56, "I3": -0.19}, "mean_basin_volumes_Å3": {"Au": 26.8, "Pu": 23.1, "I": 43.0}}, "structure": {"cell": {"a": 5.13, "b": 8.922, "c": 7.27, "alpha": 86.83, "beta": 71.71, "gamma": 76.91}, "sites": [["Au", "1a", 0, 0, 0], ["Pu", "1c", 0, 0.5, 0], ["I", "2i", 0.0165, 0.818, 0.7195], ["I", "2i", 0.3555, 0.5104, 0.2785], ["I", "2i", 0.3113, 0.1707, 0.7581]], "relaxed_in": "r²SCAN+rVV10", "starting_structure": "a calculated one from the Alexandria database"}, "ground_state": {"method": "r²SCAN+rVV10", "program": "our DFT code", "energy_above_hull_meV_per_atom": 35, "magnetic_order": "antiferromagnetic"}, "notes_on_the_results": {"notes": ["The remaining notes are on the crystal's structure and ground state.", "The crystal's relaxation moved far from the starting structure.", "The ground state's moments on plutonium are the spins alone, without the orbital moments that spin–orbit coupling brings. The real moments on plutonium, and their order, may be quite different, or they may vanish."]}, "run_times": {"this_property": ["Our DFT code, r²SCAN+rVV10 single point with Bader charges, with its SCF unconverged (16 atoms, 72 k-points, spin-polarised): 12 min on 16 vCPUs (Intel Xeon).", "Our DFT code, r²SCAN+rVV10 single point with Bader charges (16 atoms, 72 k-points, spin-polarised): 19 min on 32 vCPUs (Intel Xeon).", "Together these used 13 vCPU-hours."]}}